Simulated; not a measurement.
{"fragment": "Ni(PF3)4", "formula": "NiP4F12", "covered_by": "C2H5*, 8 in the cell, or 4.9 a nm²", "face": "NiAl(110)", "about": "Part of a network of reactions for the thermal atomic layer deposition of NiAl on itself. The slab was cut from the crystal at rev-vdW-DF2's lattice (a = 2.881 Å), and is 6.2 Å thick, with its lowest 50% of atoms held and Al and Ni outermost. In rev-vdW-DF2 it had the lowest surface energy of 8 endings of 5 low-index faces that aren't polar, each in its smallest cell, at chemical potentials midway between those of the film's equilibria with its two neighbouring solids. In rev-vdW-DF2's tests of this slab with Cl, CO and an adatom, a finer k-mesh than the energies' moved an energy of adsorption by up to 0.02 eV (1.2%), a wider cell (where the site was the same) by 0.01 eV (1.1%), and more held layers by 0.04 eV (2.9%), where the percentages are of those energies' mean size.", "method": "Plane-wave PAW DFT in our DFT code. rev-vdW-DF2 made the structures and vibrations, from starts that learned potentials proposed, and r²SCAN+rVV10, optB88-vdW and RPBE are single points on those structures. optB88-vdW is close kin to rev-vdW-DF2, so their agreement shows little. RPBE has no dispersion, so it binds large fragments too weakly, to the slab and to each other. A star marks what is adsorbed. Energies are electronic, with no zero-point energy unless they say so. PET-MAD ran with D3 dispersion. The slab is Al56Ni56, with its lowest 56 atoms held, in a cell of 1.64 nm² by 30 Å, with a dipole correction. Its k-mesh is 2×2 shifted for structures and 3×3 for energies, which are extrapolated from a Gaussian smearing of 0.2 eV. Each energy had a search for lower electronic states. rev-vdW-DF2's also tested for a magnet, and the other methods have spin only where it found one. In a bond or a structure the slab's atoms are marked (s) and the layer's (l), and z is from the slab's highest atom under the layer alone. Atoms count as bonded within 1.22 times the sum of their covalent radii plus 0.1 Å, and hollows of different stacking aren't told apart. Wavenumbers are with the slab held still, so by the reduced mass the stretch of a bond to one of its atoms is too low, by up to about half where that atom is much the lighter. The layer is held still too, so the stretch of a heavy atom's bond to one of its light atoms can be several times too low. The layer's copies are spectators, and whatever the equation names is added to them. Every structure has that same count, which stay whole on the slab but are arranged anew, and its energy is taken against the layer alone, as its own search arranged it, which needn't be the lowest way. What is added can squeeze the spectators into the rest of a small cell, which can cost more than on a wide face at this coverage. Only a metal atom that is added, bare or in a complex, may bond to spectators, and not if one of its ligands is their like. Any other bond to one counts as another species, and so as another step. Whether such a layer would form, or last at a process's temperature, isn't tested here.", "the_layer_alone_in_rev-vdW-DF2": {"copies_by_their_bonds": {"C to 1 Al": 5, "C to 1 Al and 1 Ni": 2, "C to 1 Ni": 1}}, "known_errors": ["Against 9 binding energies of H, O and small molecules on Ru, Rh and Ir, derived from measurements, the mean absolute error was 0.33 eV (29% of the mean size) in rev-vdW-DF2, 0.49 (43%) in r²SCAN+rVV10, 0.33 (29%) in optB88-vdW and 0.29 (25%) in RPBE. In rev-vdW-DF2, all of them were too strong. RPBE's error is mostly that of NH₃ and two alkanes, which it binds too weakly or not at all. In rev-vdW-DF2, 7 differences between them of over 0.2 eV (0.61 on average) were 25% off, and 100% had the right sign. So rev-vdW-DF2 missed our pass mark (0.2 eV and 25%, with differences under 50% off and 85% right in sign). Trends between faces are barely tested. No measured case had a halogen, a precursor or a large ligand, or was on Mo or a compound.", "In all 26 whole reactions that were checked against tabulated enthalpies (of metal halides, carbonyls and RuO₄), all four methods put the way from the gaseous precursor to the film too far uphill, by a mean 1.6 to 1.9 eV a molecule (47% to 57% of the mean size). Their spread doesn't show this error, and how it's shared among the steps is unknown.", "That check is of clean faces. Among spectators only two values were checked, water's binding among O on Ru and CO's barrier to burning among O on Rh (with 0.44 of a layer, against the measured 0.5), and the mean absolute error was 0.18 eV (20% of the mean size) in rev-vdW-DF2, 0.33 (37%) in r²SCAN+rVV10, 0.18 (21%) in optB88-vdW and 0.27 (30%) in RPBE. These are too few for a pass.", "A lower arrangement may exist. A fragment that is no step's reactant has seldom had such a start.", "Of 161 random states and tops on covered faces, a search twice as long from another seed found one lower by over 0.1 eV for 29 (18%), by 1.12 eV at most, and only a higher one for 25. It found one for 1 of the 2 that had none.", "In 14 random cases with no spin in the narrower cells, VASP's r²SCAN+rVV10 gave the saddles' heights over their two ends within 0.008 eV of this program's on average (1.0% of their mean size), and 0.04 eV at worst."], "search": "The learned potential PET-MAD relaxed 56 starts, and then 32 changes to the lowest. The starts brought the free molecule down onto the layer or into a hole in it, or took its poses from the clean face, so a lower form may lie behind a barrier. Another learned potential relaxed the lowest again. DFT relaxed 4 of the proposed structures.", "reaction": "Ni(PF3)4(g) → Ni(PF3)4*", "its_energy_eV": {"covered": {"rev-vdW-DF2": -0.48, "r²SCAN+rVV10": -0.56, "optB88-vdW": -0.72, "RPBE": 0.28, "range": "1.00 eV, 196% of their mean size (0.24 eV without RPBE)", "signs": "differ, but only by RPBE's"}, "clean": {"rev-vdW-DF2": -0.45, "r²SCAN+rVV10": -0.52, "optB88-vdW": -0.63, "RPBE": 0.18}}, "rise_from_the_clean_face_eV": {"rev-vdW-DF2": -0.03, "r²SCAN+rVV10": -0.04, "optB88-vdW": -0.08, "RPBE": 0.09, "range": "0.17 eV, of values near zero (0.05 eV without RPBE)", "signs": "differ, but only by RPBE's"}, "in_rev-vdW-DF2": {"bonded": "it lies clear of the slab", "bonded_on_the_clean_face": "no bond to the slab", "bonds_to_the_slab_Å": "none, and the nearest contact is 4.28 Å", "own_bonds_Å": {"Ni1–P3": 2.1, "F2–P3": 1.58, "P3–F4": 1.58, "P3–F5": 1.58, "Ni1–P7": 2.1, "F6–P7": 1.58, "P7–F8": 1.58, "P7–F9": 1.58, "Ni1–P11": 2.1, "F10–P11": 1.58, "P11–F12": 1.58, "P11–F13": 1.58, "Ni1–P15": 2.1, "F14–P15": 1.58, "P15–F16": 1.58, "P15–F17": 1.58}, "bader_charge_e": -0.04, "bader_charges_e": {"Ni1": -0.01, "F2": -0.79, "P3": 2.36, "F4": -0.79, "F5": -0.79, "F6": -0.8, "P7": 2.37, "F8": -0.79, "F9": -0.8, "F10": -0.79, "P11": 2.37, "F12": -0.79, "F13": -0.8, "F14": -0.79, "P15": 2.38, "F16": -0.79, "F17": -0.79}, "work_function_eV": {"the_layer_alone": 4.01, "with_it": 4.0}, "wavenumbers_cm-1": "11 14 17 20 23 25 31 34 36 41 49 53 55 59 69 154 155 156 189 202 204 204 207 208 312 314 316 337 338 339 354 356 360 361 361 481 482 486 498 796 798 807 819 820 821 833 835 840 843 847 897", "to_the_nearest_spectators_Å": ["F13–H(l) 2.54", "F6–H(l) 2.82", "F13–H(l) 2.82"], "structure_Å": "Ni1 0.00 0.00 6.42; F2 0.58 -2.88 5.17; P3 1.14 -1.73 6.10; F4 2.59 -1.63 5.49; F5 1.50 -2.64 7.35; F6 2.22 1.64 4.80; P7 1.05 1.73 5.87; F8 1.82 2.55 6.97; F9 0.25 2.93 5.22; F10 -2.82 -1.24 5.60; P11 -1.78 -0.09 5.31; F12 -2.78 1.13 5.37; F13 -1.70 -0.24 3.74; F14 0.68 0.25 9.51; P15 -0.48 0.13 8.45; F16 -1.28 -1.05 9.13; F17 -1.38 1.32 8.96; H(l) -4.01 -0.33 2.68; H(l) 1.35 2.88 2.43; H(l) -2.86 1.57 1.92"}, "run_times": ["a search for a fragment's layers with the learned potential PET-MAD (238 atoms): 16,288 s on 16 vCPUs (Intel Xeon).", "anneals by molecular dynamics, and relaxations with a learned potential, and not DFT (168 atoms): 111 s on one shared H100.", "relaxations with a learned potential, and not DFT, 2 runs (168 to 185 atoms): 2 to 4 s each on one shared H100.", "rev-vdW-DF2 relaxation of a slab in our DFT code, 8 runs (168 to 185 atoms): 403 to 2,601 s each on 16 vCPUs (AMD EPYC, Intel Xeon).", "rev-vdW-DF2 single point on a slab in our DFT code, with a search for lower electronic states, 2 runs (168 atoms): 51 to 337 s each on 16 vCPUs (AMD EPYC).", "a search for a fragment's poses with the learned potential PET-MAD (129 atoms): 762 s on 16 vCPUs (AMD EPYC).", "a search for a fragment's poses among spectators with the learned potential PET-MAD (185 atoms): 1,084 s on 16 vCPUs (AMD EPYC).", "a run of our DFT code that needed more memory, 2 runs (168 to 185 atoms): 346 to 612 s each on 16 vCPUs (AMD EPYC).", "rev-vdW-DF2 single point on a slab in our DFT code, with a search for lower electronic states, 2 runs (168 to 185 atoms): 302 to 639 s each on 32 vCPUs (AMD EPYC, Intel Xeon).", "r²SCAN+rVV10 single point on a slab in our DFT code, with a search for lower electronic states, 2 runs (168 to 185 atoms): 457 to 597 s each on 16 vCPUs (Intel Xeon).", "optB88-vdW single point on a slab in our DFT code, with a search for lower electronic states, 2 runs (168 to 185 atoms): 174 to 176 s each on 16 vCPUs (Intel Xeon).", "RPBE single point on a slab in our DFT code, with a search for lower electronic states, 2 runs (168 to 185 atoms): 89 to 138 s each on 16 vCPUs (AMD EPYC, Intel Xeon).", "rev-vdW-DF2 force constants of an adsorbate by finite differences in our DFT code, 3 runs (185 atoms): 1,073 to 2,336 s each on 16 vCPUs (AMD EPYC, Intel Xeon)."]}